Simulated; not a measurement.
{"formula": "KGaH4", "space_group": "Pnma", "property": "point defect", "of": {"defect": "interstitial Li"}, "method": {"name": "r²SCAN supercell at one k-point, searched from several starting structures in PBEsol, corrected for its size, and set against HSE06's band edges", "program": "VASP 6.6.1, with our DFT code for the band edges and the permittivity, and pydefect 0.10.1 for the correction"}, "notes": ["Charges from +1 to −1 were calculated, in a supercell of 96 atoms whose images lie 11.5 Å apart. There, at one mean-value k-point, away from Γ, VASP relaxed seven defect structures with PBEsol, and then, with r²SCAN, the best at each charge that the defect held. A relaxation stops, often at its first step in the second functional, once it is predicted to gain under 4 meV more in the first or 8 meV in the second, and that gain is counted. One that runs out of steps may have up to 50 meV left. The size correction (after Kumagai and Oba) uses a static permittivity of 6.0 to 8.2 by axis.", "Only its likeliest places were calculated, so a lower one may have been missed. Only the nearest neighbours are listed, so longer bonds may be left out. HSE06 often makes so wide a gap too narrow, by a few tenths of an eV or, in the widest, by over 2 eV, so levels may lie further from one edge or both than is given, and one just inside the true gap may be missed. The edges' error also passes into the formation energies of charged states, and of those with a shallow or localised carrier.", "The remaining notes are on the crystal's structure and ground state.", "The gap in r²SCAN is typically 20 to 30% too narrow, by our tests."], "caution": "Some of these results are doubtful; see the notes after them.", "values": {"host_band_gap_eV": 6.24, "stable_charges": [1], "further_charges_may_be_stable": true, "transition_levels": [], "formation_energy_with_fermi_level_at_valence_band_top_eV": {"+1": -2.92}, "formation_energy_with_fermi_level_in_mid_gap_eV": 0.2, "growth_for_these_energies": {"chemical_potentials_from_elements_at_0_K_eV": {"Li": -0.78}, "in_equilibrium_with": ["solid KGaH₂ (structure by analogy)", "solid LiH from the Materials Project"]}}, "structure": {"cell": {"a": 8.944, "b": 5.511, "c": 7.213}, "sites": [["K", "4c", 0.1793, 0.25, 0.1651], ["Ga", "4c", 0.0668, 0.25, 0.6905], ["H", "4c", 0.1998, 0.25, 0.546], ["H", "4c", 0.4078, 0.25, 0.904], ["H", "8d", 0.0835, 0.0175, 0.8198]], "relaxed_in": "r²SCAN", "starting_structure": "a measured one, of the deuterated compound, from the Crystallography Open Database"}, "ground_state": {"method": "r²SCAN", "program": "our DFT code", "energy_above_hull_meV_per_atom": 0, "magnetic_order": "none"}, "notes_on_the_results": {"notes": ["Aligned by the mean electrostatic potential, HSE06's valence-band top lies 0.43 eV below r²SCAN's, and its conduction-band bottom 0.26 eV above r²SCAN's, whose gap is 5.54 eV with the supercell's settings. Unless it is said below, a deep level stays put while those edges move, so its depth changes by that edge's shift.", "At a charge of +1, it has 5 H at 1.83 to 2.04 Å. At a charge of −1, it has 3 H at 1.68 to 1.93 Å, and one H atom has moved 1.7 Å away from it.", "By these energies the crystal can't form from H₂ at 1000 K and 1 bar (−0.71 eV for H), so the growth that needs the least of that gas is taken, whether or not it is the best. From its element at 0 K, whatever else that would form, it costs 0.78 eV less.", "The following capture's numbers are only for information, and aren't settled, since the energy of one of its two charges isn't. At a charge of −1 the defect can capture a hole from the valence-band top, which frees 4.56 eV. The atoms then rearrange, by 16.2 amu^½ Å in mass-weighted distance, and give 1.77 eV to phonons, so the emission peaks at 2.79 eV. Of that relaxation, 0.37 eV is the correction for the cell's size, mostly for the ions' polarisation beyond it. The motion and its forces are only those within the cell. An atom moves by 1.5 Å or more, so that distance is too long if a like site lies nearer. By the forces that set off that motion, the phonons' mean energy is 64 meV, and so the Huang–Rhys factor is 28. That makes the band 0.79 eV wide at half its height in the cold, and 0.86 eV at 300 K. The two states' parabolas cross 1.1 eV up, which is the classical barrier to capture without light. Any error in HSE06's gap passes into these energies. This capture is at the level (0/−1), 4.56 eV above the valence-band top and 1.68 eV below the conduction-band bottom. That isn't among the levels above, since the state at a charge of 0 misses being stable by 0.35 eV where it comes nearest. In that state, with one unpaired electron and 39% of the atoms' spin on one Ga, it has 5 H at 1.86 to 2.05 Å, and one H atom has moved 1.2 Å away from it.", "At a charge of −1 at least one starting structure didn't settle, or rearranged the whole cell, and is left out. At a charge of −1 the defect has more electrons than its kind usually holds. The extra electrons may be trapped on the host's atoms beside it, and no run shows whether they would be lower if trapped far away.", "A charge more negative than 0 would be unusual for this defect, and isn't counted. Whether a charge more negative than +1 is stable isn't known, since that turns on an energy that this method can't give.", "These numbers aren't settled, and are only for information. With the Fermi level at the valence-band top, the formation energy came out at 2.33 eV at a charge of 0 and 6.89 eV at −1. Counted from the valence-band top, the runs put the level (+1/−1) at 4.91 eV.", "With the Fermi level less than 2.92 eV above the valence-band top its energy is below zero, so it would form until it had pushed the Fermi level back.", "The remaining notes are on the crystal's structure and ground state.", "An estimate puts this formula's other structure higher. It rests on a stored DFT result in ABINIT's r²SCAN, shifted by a fit to the scale of our DFT code's r²SCAN. Only the shift depends on a structure that a learned potential relaxed."], "on_the_method": {"known_error": "This sort of defect wasn't checked systematically, but donors' levels deeper than 0.1 eV were 0.4 eV from measured ones on average, and anion vacancies' 0.6 eV; formation energies were 0.5 eV off for Schottky and Frenkel pairs, nearly all in halides, and a like calculation of neutral oxygen vacancies was 0.8 eV off."}}, "run_times": {"this_property": ["Our DFT code, r²SCAN single point (24 atoms, 36 k-points): 10 s on 4 vCPUs (AMD EPYC).", "Our DFT code, HSE06 single point with band energies (24 atoms, 16 k-points, bands at 5 k-points): 77 s on 16 vCPUs (AMD EPYC).", "Our DFT code, r²SCAN single point with band energies (24 atoms, 64 k-points, bands at 4 k-points): 13 s on 4 vCPUs (AMD EPYC).", "Our DFT code, r²SCAN DFPT Γ-point phonons, permittivity and Born charges with their ground state (24 atoms, 36 k-points, further k-points of its own for the field's response): 31 s on 16 vCPUs (AMD EPYC).", "pydefect, finite-size charge corrections, 8 runs: 2 to 3 s each on 4 vCPUs (AMD EPYC), summing to 23 s.", "Its runs, timed or not, include those on the perfect crystal, and any on an element, but not those behind its hull of competing phases."]}}